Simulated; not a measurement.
{"formula": "NaGaBr4", "space_group": "Pnma", "property": "dielectric response", "method": {"name": "r²SCAN perturbation theory for the field, and r²SCAN+rVV10 finite displacements for the vibrations, at 0 K", "program": "dft", "known_error": "In our tests against measurements, in r²SCAN, electronic permittivities of main-group and closed-shell compounds were typically 4% too high (65 crystals), and static ones under 20 were 4% off (85, mostly measured at room temperature)."}, "notes": ["The indices and the reflectance, at normal incidence, hold well below the gap and above the vibrations, and the polarisability is by Clausius and Mossotti's relation. A single permittivity is a mean over directions, and the single index and the reflectance follow from the mean electronic permittivity. The principal indices are listed lowest first, and the birefringence is their spread.", "Tensors have x along a and y in the plane of a and b, and a Born tensor is that of the atom at its site's listed position, with a row for each direction of the field. An element's sites are numbered in the structure's order.", "The listed frequencies are harmonic, at Γ and transverse, with each degenerate set given once. Stability away from Γ wasn't calculated.", "The remaining notes are on the crystal's structure and ground state.", "The gap of a halide in r²SCAN+rVV10 is typically 25 to 35% too narrow, by our tests."], "caution": "Some of these results are doubtful; see the notes after them.", "structure": {"cell": {"a": 13.708, "b": 7.376, "c": 7.336}, "sites": [["Na", "4c", 0.153, 0.25, 0.0503], ["Ga", "4c", 0.3992, 0.25, 0.2972], ["Br", "4c", 0.037, 0.25, 0.3854], ["Br", "4c", 0.4476, 0.25, 0.6034], ["Br", "8d", 0.2008, 0.4987, 0.7346]], "relaxed_in": "r²SCAN+rVV10", "starting_structure": "a calculated one from the Materials Project"}, "values": {"static_permittivity": 6.7, "electronic_permittivity": 2.99, "ionic_permittivity": 3.71, "refractive_index": 1.73, "principal_refractive_indices": [1.717, 1.731, 1.736], "birefringence": 0.019, "reflectance_below_the_gap": 0.071, "electronic_polarisability_Å3_per_formula_unit": 17.6, "static_permittivity_tensor": [[4.9, 0, 0], [0, 11.0, 0], [0, 0, 4.18]], "electronic_permittivity_tensor": [[3.0, 0, 0], [0, 3.02, 0], [0, 0, 2.95]], "born_charges_e": [{"site": "Na", "mean": 1.16, "tensor": [[1.26, 0, 0.12], [0, 1.13, 0], [0.03, 0, 1.08]]}, {"site": "Ga", "mean": 2.37, "tensor": [[2.41, 0, -0.04], [0, 2.43, 0], [0.02, 0, 2.27]]}, {"site": "Br1", "mean": -0.8, "tensor": [[-1.14, 0, -0.28], [0, -0.4, 0], [-0.31, 0, -0.84]]}, {"site": "Br2", "mean": -0.88, "tensor": [[-0.78, 0, -0.14], [0, -0.63, 0], [-0.22, 0, -1.23]]}, {"site": "Br3", "mean": -0.92, "tensor": [[-0.87, 0.3, 0.16], [0.42, -1.26, -0.01], [0.19, -0.01, -0.64]]}], "infrared_active_frequencies_cm-1": [24, 35, 42, 45, 52, 59, 74, 86, 91, 91, 93, 107, 111, 112, 113, 134, 140, 160, 164, 207, 207, 255, 275, 279, 286, 302], "permittivity_that_each_adds": [2.06, 0.0, 0.02, 0.01, 0.04, 0.01, 0.08, 0.01, 0.0, 0.0, 0.0, 0.03, 0.35, 0.01, 0.02, 0.44, 0.11, 0.03, 0.09, 0.0, 0.0, 0.17, 0.12, 0.0, 0.1, 0.0], "other_optical_frequencies_cm-1": [15, 18, 24, 28, 30, 35, 37, 41, 42, 46, 48, 49, 51, 53, 61, 65, 69, 77, 80, 81, 82, 83, 97, 97, 101, 111, 113, 114, 116, 121, 134, 148, 155, 156, 206, 207, 254, 263, 265, 279, 279, 290, 295], "highest_polar_longitudinal_frequency_cm-1": 304}, "ground_state": {"method": "r²SCAN+rVV10", "program": "dft", "energy_above_hull_meV_per_atom": 0, "magnetic_order": "none"}, "notes_on_the_results": {"notes": ["Of the 3.71 that the ions add to the mean permittivity, 2.06 comes from the vibration at 24 cm⁻¹ (kinetic energy 78% Br and 22% Na), 0.44 from that at 134 cm⁻¹ (91% Na) and 0.35 from that at 111 cm⁻¹ (53% Br and 46% Na). The polar vibrations' mean frequency, weighted by what each adds and taken over inverse squares, is 32 cm⁻¹.", "The lowest optical vibration's kinetic energy is 66% Br and 29% Na, and the highest one's 62% Ga and 37% Br.", "The lowest frequency is too near zero to tell whether the crystal would distort, since for such a vibration a real one under 20 cm⁻¹ can't be told from an imaginary one.", "The structure's symmetry forbids piezoelectricity."]}, "run_times": {"this_property": ["r²SCAN+rVV10 finite-difference Γ-point phonons with their ground state (24 atoms, 18 k-points): 2.1 min on 16 vCPUs (AMD EPYC).", "r²SCAN DFPT permittivity and Born charges with their ground state (24 atoms, 18 k-points, further k-points of its own for the field's response): 37 s on 16 vCPUs (AMD EPYC).", "Together these used 43 vCPU-minutes."]}}